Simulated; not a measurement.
{"title": "Infrared bands before and after a step. Dissociative adsorption, on bare AlN(10-10): MoO₂Cl₂ dissociates at its bond to Cl", "sort": "dissociative adsorption", "process": "Steps of this sort occur in chemical vapour and atomic layer deposition. These molecules and this surface are one of many combinations that were calculated for comparison, and need not be a working process.", "equation": "MoO₂Cl₂ → MoO₂Cl* + Cl*", "notation": "A star marks what is bound to the surface.", "surface": "bare AlN(10-10)", "molecules": ["MoO₂Cl₂, dichlorodioxomolybdenum"], "series": [{"series": "on several surfaces: MoO₂Cl₂ dissociates at its bond to Cl", "what_changes": "the surface", "here": "bare AlN(10-10)"}], "method": {"structures": "The slab was cut from the bulk crystal, with 4 bilayers and a bare, relaxed back. The lowest 2 are held. The cell has r²SCAN+rVV10's own lattice constants. A learned potential (or in a few steps a rule) proposed the step's product, and r²SCAN+rVV10 in our DFT code relaxed it and the surface before the step. Lower forms may exist. The periodic cell is 10.56 by 9.95 Å at 118°, with about 10 Å of vacuum along z. For this record each method relaxed all but the 48 held atoms again, in that same cell, by our quasi-Newton optimiser on VASP's forces, to 0.015 eV/Å unless a doubt says otherwise.", "dft": "Plane-wave PAW DFT in VASP 6.6.1, with a cutoff of 520 eV, the Γ point alone, Gaussian smearing of 0.01 eV, a dipole correction, and no spin unless a note says so. A value is r²SCAN+rVV10's unless it names another method.", "vibrations": "Each method's force constants are from central differences of its forces, at ±0.03 Å, or ±0.015 Å for an H on C, N, O, F or another H. Only the atoms whose positions are listed move: the added and the reacting groups, some other groups whose bond to H the step stretches, shortens or turns, and some of the atoms that hold them. The others are held in place, and atoms that a translation of the slab relates share their constants.", "bands": "A band gathers nearby modes with one assignment, and gives their summed intensity and their mean wavenumber, weighted by the intensities of r²SCAN+rVV10's modes. Another method's modes, and those with every moving H replaced by D, are matched by overlap, and left out where that is poor. Modes under 300 cm⁻¹ aren't given, nor the slab's own, nor most that are dark because like groups move out of phase. A band's coupling is the kinetic energy that the held neighbours would have as free masses, as a share of its own. It's stated from 4%, where the band is less sure, and the band is left out from 8%, or from 30% for a ligand's own motion. Some that are given still lie among the slab's own phonons, and would mix with them.", "assignments": "Our code makes the assignments, by each bond's share of the potential energy and the bends' kinetic energies. Shares are rough for bends, and for bonds in a ring or a bridge, so a name with a share under half is unsure too. “On” lists a group's bonded neighbours, and a dash says nothing of a bond's order. Symmetric and antisymmetric compare a bridge's bonds to like atoms, and otherwise the like bonds of the atom that is named first. A skeletal bend changes the directions of the named atom's bonds to heavy atoms. Its share is scaled down above 1100 cm⁻¹, where such motion is mostly recoil. A force constant is the Cartesian one between the bond's two atoms, along the bond, and not a valence one.", "intensities": "An intensity is the usual double-harmonic one, per mole of cells, for only the named directions of the field. The normal one is from the slope of the whole cell's dipole, so it includes the slab's screening, and is that for a field in the vacuum. That slope is found from the forces in fields of ±0.1 V/Å. The in-plane one sums both directions, from PBEsol's Born charges by perturbation theory, with no dipole correction. These are rough on so few k-points, and what their sum misses zero by is taken off the slab's own heavy atoms. "}, "known_errors": ["Against 31 measured bands of groups on semiconductors, r²SCAN+rVV10's wavenumbers (with anharmonicity for stretches of H, and otherwise harmonic) are a median 0.6% off, or 12 cm⁻¹, with 12 too high. 30 are within 6%, and the worst is 7% off. Of 23 differences of 20 cm⁻¹ or more between like bands, 23 have the right sign, and their median error is 30%. That passed our marks, which were a median of 2.5%, nine in ten within 6%, four signs in five, and differences to 50%.", "Intensities weren't checked on surfaces. In 21 measured bands of 8 small gases, r²SCAN+rVV10's are a median 18% off, and lie between 0.7 and 1.6 times the measured ones, which are themselves unsure by 10 to 20%.", "On 10 structures, letting one more shell of atoms move moved the bands above 1200 cm⁻¹ by a median of under 0.1% (at most 0.9%), and moved or split the lower ones by a median 0.7% (at most 7.4%). The former's intensities of over 10 km/mol changed by a median of under 1% (at most 87%).", "On 10 structures, a cutoff of 800 eV with finer grids (or on a metal a finer k-mesh and semicore shells) moved the bands above 1200 cm⁻¹ by a median 0.4% (at most 0.9%), and moved or split the lower ones by a median 0.2% (at most 2.1%). The former's intensities of over 10 km/mol changed by a median 3% (at most 25%).", "Wavenumbers are unscaled, and are for this one structure at rest, with its periodic images moving in phase. Overtones, Fermi resonances, line widths, temperature, other conformers and sites, and coupling to groups that are held are all left out."], "after_the_step": {"moving_atoms": "Al₄MoNO₂Cl₂", "modes_given": "6 of 30", "bands": [{"assignment": "Mo–O stretch of O on Mo", "at": "O99", "modes": 1, "harmonic_per_cm": {"r²SCAN+rVV10": 1023, "rev-vdW-DF2": 989, "PBEsol": 1006}, "normal_intensity_km_per_mol": {"r²SCAN+rVV10": 0.7, "rev-vdW-DF2": 0.8, "PBEsol": 1.0}, "in_plane_intensity_km_per_mol": {"PBEsol": 160}, "bond_Å": {"r²SCAN+rVV10": 1.675, "rev-vdW-DF2": 1.687, "PBEsol": 1.679}, "force_constant_eV_per_Å2": 51.0}, {"assignment": "Mo–N stretch of N on two Al and Mo", "at": "N93", "share_percent": 57, "modes": 1, "harmonic_per_cm": {"r²SCAN+rVV10": 911, "rev-vdW-DF2": 883, "PBEsol": 893}, "normal_intensity_km_per_mol": {"r²SCAN+rVV10": 160, "rev-vdW-DF2": 150, "PBEsol": 150}, "in_plane_intensity_km_per_mol": {"PBEsol": 4.4}, "bond_Å": {"r²SCAN+rVV10": 1.827, "rev-vdW-DF2": 1.837, "PBEsol": 1.83}, "force_constant_eV_per_Å2": 26.8}, {"assignment": "Mo–O stretch of O on Al and Mo", "at": "O98", "share_percent": 50, "mixed_with": "Al–O stretch of O on Al and Mo (34%)", "modes": 1, "harmonic_per_cm": {"r²SCAN+rVV10": 801, "rev-vdW-DF2": 772, "PBEsol": 780}, "normal_intensity_km_per_mol": {"r²SCAN+rVV10": 0.1, "rev-vdW-DF2": 0.5, "PBEsol": 0.3}, "in_plane_intensity_km_per_mol": {"PBEsol": 970}, "bond_Å": {"r²SCAN+rVV10": 1.83, "rev-vdW-DF2": 1.841, "PBEsol": 1.832}, "force_constant_eV_per_Å2": 24.7}, {"assignment": "antisymmetric Al–N stretch of N on two Al and Mo", "at": "N93", "share_percent": 59, "mixed_with": "skeletal bend at Mo on Cl, N and two O (20%)", "modes": 1, "harmonic_per_cm": {"r²SCAN+rVV10": 710, "rev-vdW-DF2": 691, "PBEsol": 696}, "normal_intensity_km_per_mol": {"r²SCAN+rVV10": 0.0, "rev-vdW-DF2": 0.0, "PBEsol": 0.0}, "in_plane_intensity_km_per_mol": {"PBEsol": 490}, "bond_Å": {"r²SCAN+rVV10": 1.891, "rev-vdW-DF2": 1.899, "PBEsol": 1.894}, "force_constant_eV_per_Å2": 8.4}, {"assignment": "Al–O stretch of O on Al and Mo", "at": "O98", "share_percent": 51, "mixed_with": "Mo–O stretch of O on Al and Mo (39%)", "modes": 1, "harmonic_per_cm": {"r²SCAN+rVV10": 668, "rev-vdW-DF2": 647, "PBEsol": 651}, "normal_intensity_km_per_mol": {"r²SCAN+rVV10": 12, "rev-vdW-DF2": 12, "PBEsol": 12}, "in_plane_intensity_km_per_mol": {"PBEsol": 2.0}, "bond_Å": {"r²SCAN+rVV10": 1.758, "rev-vdW-DF2": 1.772, "PBEsol": 1.769}, "force_constant_eV_per_Å2": 14.5}, {"assignment": "Mo–Cl stretch of Cl on Mo", "at": "Cl101", "share_percent": 55, "mixed_with": "motion of the slab's own bonds (24%)", "coupling_percent": 16, "modes": 1, "harmonic_per_cm": {"r²SCAN+rVV10": 417, "rev-vdW-DF2": 406, "PBEsol": 411}, "normal_intensity_km_per_mol": {"r²SCAN+rVV10": 15, "rev-vdW-DF2": 14, "PBEsol": 13}, "in_plane_intensity_km_per_mol": {"PBEsol": 25}, "bond_Å": {"r²SCAN+rVV10": 2.277, "rev-vdW-DF2": 2.284, "PBEsol": 2.269}, "force_constant_eV_per_Å2": 14.5}], "strongest_left_out_for_their_coupling": ["Al–Cl stretch of Cl on Al"], "agreement": "rev-vdW-DF2's wavenumbers lie a mean 3.1% below r²SCAN+rVV10's, and it agrees on the order of 5 of 5 pairs of bands 20 to 200 cm⁻¹ apart. PBEsol's wavenumbers lie a mean 2.0% below r²SCAN+rVV10's, and it agrees on the order of 5 of 5 pairs of bands 20 to 200 cm⁻¹ apart.", "positions_Å": "Al76 2.69 1.51 12.81; Al78 5.47 2.98 12.80; Al87 5.73 -0.82 13.75; Al88 2.83 4.61 13.67; N93 4.29 1.85 13.75; Mo97 4.56 1.45 15.51; O98 5.46 -0.13 15.34; O99 3.10 1.01 16.21; Cl100 3.17 4.11 15.75; Cl101 5.96 2.60 16.89"}, "notes": ["No bands were calculated before the step, where the reacting site has only bare atoms."], "run_times": ["r²SCAN+rVV10 relaxation in VASP, after a rough warm-up in PBEsol (101 atoms): 1,033 s on 16 vCPUs (AMD EPYC).", "r²SCAN+rVV10 force constants and dipole derivatives by finite differences in VASP, after a rough warm-up in PBEsol, 2 runs (101 atoms): 4,640 to 10,331 s each on 16 vCPUs (AMD EPYC).", "r²SCAN+rVV10 forces in two fields along the normal in VASP, after a rough warm-up in PBEsol (101 atoms): 786 s on 16 vCPUs (Intel Xeon).", "rev-vdW-DF2 relaxation in VASP, after a rough warm-up in PBEsol (101 atoms): 964 s on 16 vCPUs (Intel Xeon).", "rev-vdW-DF2 force constants and dipole derivatives by finite differences in VASP, after a rough warm-up in PBEsol, 2 runs (101 atoms): 1,933 to 4,983 s each on 16 vCPUs (AMD EPYC, Intel Xeon).", "rev-vdW-DF2 forces in two fields along the normal in VASP, after a rough warm-up in PBEsol (101 atoms): 441 s on 16 vCPUs (Intel Xeon).", "PBEsol relaxation in VASP, after a rough warm-up in PBEsol (101 atoms): 322 s on 16 vCPUs (AMD EPYC).", "PBEsol force constants and dipole derivatives by finite differences in VASP, after a rough warm-up in PBEsol, 2 runs (101 atoms): 994 to 4,026 s each on 16 vCPUs (AMD EPYC).", "PBEsol Born charges by perturbation theory in VASP, after a rough warm-up in PBEsol (101 atoms): 1,993 s on 16 vCPUs (AMD EPYC).", "PBEsol forces in two fields along the normal in VASP, after a rough warm-up in PBEsol (101 atoms): 219 s on 16 vCPUs (AMD EPYC)."]}